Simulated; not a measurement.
{"formula": "Ca2AlGe2", "space_group": "P4/mbm", "property": "Bader charges", "method": {"name": "r²SCAN, with Bader's analysis of the density", "program": "our DFT code", "known_error": "In our tests on over 100 crystals, our DFT code's and VASP's mean charges of an element differed by 0.01 e in the median, and by about 0.3 e at most, in perchlorates, where our DFT code's match a calculation with all the electrons."}, "notes": ["A Bader charge is not an oxidation state: in a salt it's usually smaller, and in an alloy it also counts how the atoms share the space.", "Our own script averages the atoms' charges, and gives any maximum of the density on a bond between two like atoms of a non-metal or metalloid to those atoms.", "Electrons between the atoms, as in an electride, count as an atom's unless the density has a maximum there."], "values": {"mean_charges_e": {"Ca": 1.32, "Al": 0.49, "Ge": -1.56}, "mean_basin_volumes_Å3": {"Ca": 14.3, "Al": 21.4, "Ge": 30.8}}, "structure": {"cell": {"a": 6.985, "c": 4.573}, "sites": [["Ca", "4g", 0.174, 0.674, 0], ["Al", "2b", 0, 0, 0.5], ["Ge", "4h", 0.3717, 0.8717, 0.5]], "relaxed_in": "r²SCAN", "starting_structure": "a calculated one from the Alexandria database"}, "ground_state": {"method": "r²SCAN", "program": "our DFT code", "energy_above_hull_meV_per_atom": 80, "magnetic_order": "none"}, "notes_on_the_results": {"notes": ["The remaining notes are on the crystal's structure and ground state.", "Another structure of this formula, one from Alexandria in space group C2/m, lies 30 meV per atom below the crystal."]}, "run_times": {"this_property": ["Our DFT code, r²SCAN single point with Bader charges (10 atoms, 384 k-points): 27 s on 4 vCPUs (Intel Xeon)."]}}